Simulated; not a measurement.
{"formula": "CoNi9Rh2", "space_group": "P4/mmm", "property": "plasma frequency and Fermi velocity", "method": {"name": "r²SCAN", "program": "The DFT code and BoltzTraP2 26.3.1", "known_error": "In our tests on 28 metals, its plasma frequencies missed the measured ones by 13% in the median and were mostly too high, most of all in the magnets Fe and FeSn, at 1.7 and 2.6 times the measured."}, "notes": ["BoltzTraP2 interpolated the bands from 2356 irreducible k-points. The sums over the Fermi surface are at 300 K, without spin–orbit coupling. The plasma frequency is Drude's, unscreened. All electrons are taken to have one mean free path λ, which isn't calculated. Correlations that make electrons heavier are left out.", "These are the figures of the magnetic order that is given, and can change much with that order.", "The remaining notes are on the crystal's structure and ground state.", "r²SCAN puts the magnetic metals Cr, Fe and Co too low in energy beside many of their compounds, so one that has been made can seem unstable, most of all where that element is among its competing phases.", "r²SCAN can give a metal moments that are too large, or that the real one lacks, and can choose the wrong order."], "caution": "The crystal's structure or ground state is in some doubt; see the notes after the results.", "values": {"plasma_frequency_eV": 5.59, "rms_fermi_velocity_1e5_m_per_s": 3.7, "resistivity_times_mean_free_path_1e-16_ohm_m2": 7.5, "lowest_plasma_frequency_eV": 5.43, "highest_plasma_frequency_eV": 5.66, "resistivity_times_mean_free_path_along_best_axis_1e-16_ohm_m2": 7.12, "resistivity_times_mean_free_path_along_worst_axis_1e-16_ohm_m2": 8.38, "spin_polarisation_of_current_percent": 39}, "structure": {"cell": {"a": 3.573, "c": 10.566}, "sites": [["Co", "1a", 0, 0, 0], ["Ni", "1c", 0.5, 0.5, 0], ["Ni", "2e", 0, 0.5, 0.5], ["Ni", "2h", 0.5, 0.5, 0.331], ["Ni", "4i", 0, 0.5, 0.1585], ["Rh", "2g", 0, 0, 0.3288]], "relaxed_in": "r²SCAN", "starting_structure": "a calculated one from the Alexandria database"}, "ground_state": {"method": "r²SCAN", "program": "dft", "energy_above_hull_meV_per_atom": 18, "magnetic_order": "ferromagnetic"}, "notes_on_the_results": {"notes": ["The plasma frequency is 5.66 eV in the ab plane and 5.43 along c, with a root mean square of 5.59.", "The resistivity times λ is 7.12 × 10⁻¹⁶ Ω m² in the ab plane and 8.38 along c, with a harmonic mean of 7.50.", "The mean plasma frequency is 4.66 eV for the majority spin and 3.09 eV for the minority spin, which add in squares. In these sums the two spins have 0.15 and 0.83 states per eV and atom, with root-mean-square velocities of 7.84 and 2.22 × 10⁵ m/s. With one relaxation time, the current's spin polarisation is 39%, in favour of the majority spin.", "The remaining notes are on the crystal's structure and ground state.", "The ground state leaves out spin–orbit coupling, which is strong on Rh, and can change or remove the moments, and with them the order and any gap."]}, "run_times": {"this_property": ["r²SCAN single point with band energies, 23 runs (12 atoms, 726 k-points, spin-polarised): from 18 s (bands at 60 k-points) to 1.7 min (bands at 294 k-points) on 16 vCPUs, summing to 12 min.", "BoltzTraP2, band interpolation and Boltzmann transport, 5 runs (12 atoms): from 34 s (28 bands, 355 irreducible k-points) to 74 s (28 bands, 2,356 irreducible k-points) on 4 vCPUs (Intel Xeon), summing to 3.8 min.", "Together these used 3.6 vCPU-hours."]}}